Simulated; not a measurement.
{"formula": "ZnSe", "space_group": "F-43m", "property": "the electronic and static permittivities, Born charges and optical vibrations at Γ", "method": {"name": "the dielectric response, starting from the crystal as relaxed in r²SCAN0", "program": "our DFT code", "run_in": "r²SCAN0", "by_quantity": ["birefringence: r²SCAN0, of the electrons alone, at long wavelengths; in size", "refractive index: r²SCAN0, of the electrons alone, at long wavelengths"], "in_general": "Perturbation theory gives the electronic permittivity and, except in most magnets, the Born charges. Where it can't take the ground state's functional, another stands in. Harmonic vibrations give the ions' part. Against measurements, r²SCAN's electronic permittivity was typically 5% off (HSE06's 2%), at worst 31% high or 66% low, and the top frequency 3%. Across 120 crystals, r²SCAN's static permittivity was typically 4% off below 20, and 21% above. Our DFT code gives the electrons' response and force constants. A repeat uses VASP. Our own scripts take slopes where runs give only forces or Berry phases, impose symmetry and sum rules, find the modes, and apply Gonze and Lee's formulas.", "caveats": ["Our DFT code calculated the response to a field and the vibrations at Γ by perturbation theory in r²SCAN0, for the relaxed crystal. The field's k-mesh was a little too coarse. So the response is corrected by two thirds of the change that r²SCAN shows from that mesh to a converged one, since HSE06's electronic permittivity changed by about that share in our tests."]}, "structure": {"cell": {"a": 5.664}, "sites": [["Zn", "4a", 0, 0, 0], ["Se", "4c", 0.25, 0.25, 0.25]], "relaxed_in": "r²SCAN0", "starting_structure": "a measured one from the Crystallography Open Database"}, "values": {"electronic_permittivity": 5.7, "static_permittivity": 8.7, "refractive_index": 2.388, "birefringence": 0, "lowest_optical_vibration_at_Γ_in_cm⁻¹": 208, "highest_vibration_at_Γ_without_the_longitudinal_shift_in_cm⁻¹": 208, "highest_vibration_at_Γ_with_the_longitudinal_shift_in_cm⁻¹": 257}, "notes_on_the_results": {"notes": ["Our DFT code calculated the response to a field and the vibrations at Γ by perturbation theory in r²SCAN0, for the relaxed crystal. The field's k-mesh was a little too coarse. So the response is corrected by two thirds of the change that r²SCAN shows from that mesh to a converged one, since HSE06's electronic permittivity changed by about that share in our tests. Uncorrected, its mean is 5.63.", "Electronic permittivity ε∞, with the ions held: 5.70. Well below the gap and above the vibrations, the mean gives a refractive index of 2.388.", "Born charges in e, as means over directions: Zn +2.07, Se −2.07.", "Static permittivity, with the ions free and the cell held: 8.71. The ions' part comes from the vibration at 208 cm⁻¹, whose kinetic energy is 55% Zn and 45% Se.", "Optical vibrations at Γ, without the longitudinal shift, in cm⁻¹: 208* (×3). Those marked * are infrared-active. With the field that a long polar wave brings, the highest frequency in any direction is 257 cm⁻¹."]}, "run_times": {"this_calculation": ["Our DFT code, r²SCAN0 DFPT Γ-point phonons with their ground state (2 atoms, 7×7×7 k-mesh): 39 s on 16 vCPUs (Intel Xeon).", "Our DFT code, r²SCAN0 single point (2 atoms, 5×5×5 k-mesh): 4 s on 16 vCPUs (Intel Xeon).", "Our DFT code, r²SCAN0 DFPT permittivity and Born charges with their ground state, 2 runs (2 atoms): 26 s (7×7×7 k-mesh) and 41 s (5×5×5 k-mesh) on 16 vCPUs (Intel Xeon).", "Our DFT code, r²SCAN DFPT permittivity and Born charges with their ground state, 2 runs (2 atoms, 7×7×7 k-mesh): 18 s and 47 s (8×8×8 k-mesh for the field's response in a reduced basis) on 4 vCPUs (Intel Xeon).", "Together these used 34 vCPU-minutes."]}}